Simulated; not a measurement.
{"formula": "Ag2Mn3(P2O7)2", "space_group": "P-1", "property": "dielectric response", "method": {"name": "r²SCAN+U (U = 1.7 eV on Mn) finite displacements for the vibrations and the Born charges, by forces and Berry phases, and HSE06 perturbation theory for the electronic permittivity, at 0 K, in its magnetic order", "program": "dft", "known_error": "In our tests of this method on magnetic insulators in which HSE06 gave a value, most of them with a U, the electronic permittivity was typically 5% from the measured one (12 crystals, whose mean errors reached 10%), and the static one typically 7% (15, many measured at room temperature, whose mean errors reached 21%)."}, "notes": ["Perturbation theory here doesn't take r²SCAN with spin, so the electronic permittivity is HSE06's, on the same structure.", "The indices and the reflectance, at normal incidence, hold well below the gap and above the vibrations, and the polarisability is by Clausius and Mossotti's relation. A single permittivity is a mean over directions, and the single index and the reflectance follow from the mean electronic permittivity. The principal indices are listed lowest first, and the birefringence is their spread.", "Tensors have x along a and y in the plane of a and b, and a Born tensor is that of the atom at its site's listed position, with a row for each direction of the field. An element's sites are numbered in the structure's order.", "The listed frequencies are harmonic, at Γ and transverse, with each degenerate set given once. Stability away from Γ wasn't calculated.", "The remaining notes are on the crystal's structure and ground state.", "In our tests on oxides of divalent Mn or Ni, the gap in r²SCAN with a U was mostly too narrow, by up to 1.8 eV.", "r²SCAN+U can choose the wrong magnetic order, or give one to a crystal that really has none."], "structure": {"cell": {"a": 5.401, "b": 6.603, "c": 16.377, "alpha": 80.62, "beta": 81.73, "gamma": 72.74}, "sites": [["Ag", "2i", 0.082, 0.2785, 0.3711], ["Ag", "2i", 0.3876, 0.7396, 0.5227], ["Mn", "2i", 0.2404, 0.0326, 0.1633], ["Mn", "2i", 0.3344, 0.7105, 0.9253], ["Mn", "2i", 0.4833, 0.3736, 0.6937], ["P", "2i", 0.0874, 0.237, 0.583], ["P", "2i", 0.1257, 0.557, 0.1801], ["P", "2i", 0.222, 0.2178, 0.9603], ["P", "2i", 0.3319, 0.9056, 0.7195], ["O", "2i", 0.0188, 0.6762, 0.0938], ["O", "2i", 0.0788, 0.1585, 0.044], ["O", "2i", 0.1096, 0.0532, 0.6626], ["O", "2i", 0.0959, 0.472, 0.7566], ["O", "2i", 0.1741, 0.8578, 0.801], ["O", "2i", 0.1902, 0.1235, 0.5061], ["O", "2i", 0.2026, 0.6492, 0.4108], ["O", "2i", 0.2558, 0.3784, 0.5937], ["O", "2i", 0.2746, 0.6996, 0.2038], ["O", "2i", 0.3107, 0.3445, 0.1581], ["O", "2i", 0.368, 0.3803, 0.964], ["O", "2i", 0.3936, 0.0244, 0.9202], ["O", "2i", 0.4658, 0.7115, 0.6735], ["O", "2i", 0.4772, 0.9684, 0.2742]], "relaxed_in": "r²SCAN+U (U = 1.7 eV on Mn)", "starting_structure": "a measured one from the Crystallography Open Database"}, "values": {"static_permittivity": 8.77, "electronic_permittivity": 3.06, "ionic_permittivity": 5.71, "refractive_index": 1.75, "principal_refractive_indices": [1.74, 1.748, 1.757], "birefringence": 0.017, "reflectance_below_the_gap": 0.074, "electronic_polarisability_Å3_per_formula_unit": 26.6, "static_permittivity_tensor": [[8.63, -0.01, 0.89], [-0.01, 8.23, -0.09], [0.89, -0.09, 9.44]], "electronic_permittivity_tensor": [[3.08, -0.01, -0.01], [-0.01, 3.04, -0.01], [-0.01, -0.01, 3.04]], "born_charges_e": [{"site": "Ag1", "mean": 1.37, "tensor": [[1.37, -0.03, 0.07], [-0.11, 1.35, -0.04], [0.05, -0.09, 1.39]]}, {"site": "Ag2", "mean": 1.37, "tensor": [[1.42, 0.04, 0.1], [0.02, 1.43, 0.03], [0.08, 0.08, 1.27]]}, {"site": "Mn1", "mean": 2.54, "tensor": [[2.55, 0, -0.03], [0, 2.5, -0.1], [-0.09, -0.09, 2.56]]}, {"site": "Mn2", "mean": 2.54, "tensor": [[2.54, -0.04, -0.14], [-0.06, 2.58, -0.11], [-0.14, -0.12, 2.51]]}, {"site": "Mn3", "mean": 2.53, "tensor": [[2.7, 0.01, 0], [0.06, 2.53, 0.03], [0, -0.01, 2.35]]}, {"site": "P1", "mean": 3.53, "tensor": [[3.59, -0.1, 0.25], [0.21, 3.63, -0.13], [-0.03, 0.05, 3.36]]}, {"site": "P2", "mean": 3.85, "tensor": [[3.67, -0.12, 0.29], [0.06, 3.76, -0.03], [-0.15, 0.02, 4.11]]}, {"site": "P3", "mean": 3.87, "tensor": [[3.83, -0.09, 0], [-0.16, 3.8, 0.17], [0.37, -0.05, 3.98]]}, {"site": "P4", "mean": 3.72, "tensor": [[3.55, 0.1, -0.08], [-0.24, 3.73, 0.1], [0.22, 0.08, 3.88]]}, {"site": "O1", "mean": -2.04, "tensor": [[-1.99, 0.58, -1.14], [0.59, -1.35, 0.72], [-1.17, 0.77, -2.77]]}, {"site": "O2", "mean": -1.82, "tensor": [[-1.76, 0.15, 0.41], [0.12, -1.21, 0.11], [0.5, 0.15, -2.48]]}, {"site": "O3", "mean": -1.94, "tensor": [[-1.45, 0.35, -0.57], [0.33, -2.07, 1.13], [-0.57, 1.0, -2.31]]}, {"site": "O4", "mean": -1.72, "tensor": [[-1.89, 0.12, 0.6], [0.08, -1.24, 0.04], [0.8, 0.06, -2.02]]}, {"site": "O5", "mean": -1.78, "tensor": [[-1.76, 0.13, 0.5], [0.13, -1.17, 0.11], [0.57, 0.09, -2.4]]}, {"site": "O6", "mean": -1.67, "tensor": [[-1.39, 0.02, -0.12], [0.07, -1.73, -0.29], [0.06, -0.44, -1.9]]}, {"site": "O7", "mean": -1.74, "tensor": [[-2.35, 0.46, 0.16], [0.51, -1.49, -0.2], [0, -0.14, -1.37]]}, {"site": "O8", "mean": -1.79, "tensor": [[-2.12, -0.44, -0.17], [-0.63, -1.88, -0.2], [-0.1, -0.17, -1.35]]}, {"site": "O9", "mean": -1.8, "tensor": [[-1.97, -0.63, -0.4], [-0.63, -1.97, -0.04], [-0.39, -0.08, -1.47]]}, {"site": "O10", "mean": -1.84, "tensor": [[-1.57, 0.4, 0.24], [0.36, -2.47, -0.35], [0.26, -0.28, -1.47]]}, {"site": "O11", "mean": -1.76, "tensor": [[-1.86, -0.67, -0.11], [-0.61, -2.08, 0.1], [-0.22, 0.08, -1.35]]}, {"site": "O12", "mean": -1.82, "tensor": [[-1.51, 0.31, 0.32], [0.29, -2.42, -0.53], [0.23, -0.42, -1.54]]}, {"site": "O13", "mean": -1.82, "tensor": [[-1.52, 0.04, 0.03], [0.07, -2.33, -0.52], [0.04, -0.46, -1.62]]}, {"site": "O14", "mean": -1.78, "tensor": [[-2.07, -0.58, -0.21], [-0.45, -1.89, 0], [-0.3, -0.04, -1.39]]}], "infrared_active_frequencies_cm-1": [47, 54, 62, 75, 86, 89, 98, 101, 113, 119, 125, 130, 145, 150, 153, 166, 169, 172, 185, 194, 199, 207, 209, 223, 229, 245, 257, 277, 285, 298, 326, 340, 351, 373, 393, 402, 416, 426, 459, 480, 494, 508, 514, 518, 532, 543, 554, 564, 570, 580, 697, 703, 907, 949, 999, 1012, 1029, 1054, 1055, 1064, 1074, 1081, 1089, 1114, 1145, 1166], "permittivity_that_each_adds": [0.1, 0.04, 0.05, 0.05, 0.2, 0.12, 0.29, 0.01, 0.21, 0.09, 0.14, 0.07, 0.08, 0.29, 0.12, 0.09, 0.24, 0.07, 0.29, 0.09, 0.07, 0.18, 0.29, 0.6, 0.02, 0.02, 0.22, 0.17, 0.2, 0.01, 0.01, 0.0, 0.0, 0.01, 0.0, 0.02, 0.01, 0.01, 0.01, 0.02, 0.03, 0.04, 0.26, 0.01, 0.12, 0.0, 0.03, 0.03, 0.03, 0.0, 0.02, 0.01, 0.13, 0.05, 0.02, 0.01, 0.01, 0.11, 0.06, 0.02, 0.04, 0.07, 0.07, 0.01, 0.04, 0.01], "other_optical_frequencies_cm-1": [41, 47, 55, 63, 71, 77, 89, 93, 97, 109, 112, 121, 127, 133, 142, 151, 158, 164, 165, 177, 184, 187, 194, 198, 211, 218, 233, 238, 252, 261, 274, 291, 310, 327, 344, 347, 362, 388, 410, 416, 421, 454, 466, 492, 511, 514, 536, 540, 550, 561, 570, 580, 583, 700, 710, 920, 944, 1002, 1011, 1031, 1052, 1062, 1064, 1071, 1084, 1101, 1107, 1119, 1183], "highest_polar_longitudinal_frequency_cm-1": 1215}, "ground_state": {"method": "r²SCAN+U", "program": "dft", "energy_above_hull_meV_per_atom": 0, "magnetic_order": "antiferromagnetic"}, "notes_on_the_results": {"notes": ["Of the 5.71 that the ions add to the mean permittivity, 0.60 comes from the vibration at 223 cm⁻¹ (kinetic energy 47% Mn and 46% O). The lowest vibration that adds 0.1 or more is at 86 cm⁻¹ (63% Ag and 25% O), and adds 0.20. The polar vibrations' mean frequency, weighted by what each adds and taken over inverse squares, is 156 cm⁻¹. That leaves out those under 54 cm⁻¹, which together add only 0.10.", "The lowest optical vibration's kinetic energy is 52% Ag, 22% O, 14% Mn and 12% P, and the highest one's 59% O and 41% P.", "The structure's symmetry forbids piezoelectricity.", "For comparison, the crystal was relaxed again and calculated wholly in PBEsol, with a U of 3.9 eV on Mn. Its volume there is 0.2% smaller. Its gap on the k-mesh is then 2.02 eV. That gives a mean electronic permittivity of 3.45 and a static one of 9.39, with the lowest vibration at 38 cm⁻¹. That relaxation, and any run in PBEsol with phonons or Berry phases, count in this record's times, but not in its values."]}, "run_times": {"this_property": ["r²SCAN+U finite-difference Γ-point phonons with their ground state (92 atoms, 16 k-points, spin-polarised): 2.9 h on 16 vCPUs (Intel Xeon).", "r²SCAN+U single point with Berry-phase polarisation, 139 runs (92 atoms, 24 k-points, spin-polarised): 47 s to 6.0 min each on 16 vCPUs, summing to 6.0 h.", "HSE06 single point (92 atoms, 6 k-points, spin-polarised): 5.5 min on 16 vCPUs (Intel Xeon).", "HSE06 DFPT permittivity and Born charges with their ground state (92 atoms, 6 k-points, further k-points of its own for the field's response, spin-polarised): 77 min on 32 vCPUs (Intel Xeon).", "PBEsol+U single point, 2 runs (92 atoms, spin-polarised): 17 s (12 k-points) and 76 s (40 k-points) on 16 vCPUs (AMD EPYC).", "PBEsol+U relaxation (92 atoms, 12 k-points, spin-polarised, 9 steps): 7.7 min on 16 vCPUs (Intel Xeon).", "PBEsol+U single point with band energies, 2 runs (92 atoms, 40 k-points, spin-polarised): 1.7 min (bands at 22 k-points) and 9.2 min (bands at 62 k-points) on 16 vCPUs.", "PBEsol+U DFPT Γ-point phonons, permittivity and Born charges with their ground state (92 atoms, 16 k-points, further k-points of its own for the field's response, spin-polarised): 2.6 h on 16 vCPUs (AMD EPYC).", "Together these used 231 vCPU-hours."]}}